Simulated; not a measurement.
{"material": "TaS₂ on GaSb(001)", "family": "metallic compounds on III–V and II–VI semiconductors", "design": {"semiconductor": "GaSb", "face": "(001)", "contact": "TaS2"}, "name": "TaS₂ on GaSb(001)", "semiconductor": "GaSb", "semiconductor_face": "(001)", "contact": "TaS2", "contact_structure": "relaxed from COD 9007815", "contact_space_group": "P6_3/mmc", "spin": "none, so any magnetic order is left out", "terminating_element": null, "segregated_element": null, "method": "Periodic cells of alternating semiconductor and contact, each with two interfaces and its own orientation of the contact, which takes the strain. The learned potential PET-MAD chose each cell's endings and arrangement. Our DFT code then relaxed all but the semiconductor's middle in r²SCAN (PAW, 480 eV). A barrier joins r²SCAN's Fermi level to the bulk's HSE06 band edges through the electrostatic potential in that middle, with spin–orbit coupling in the valence edge. It and the interface energy are means of the cell's two interfaces. The interface energy is against the bulk semiconductor and the strained contact, whose strain energy is the learned potential's, at the chemical potentials given, which are in the middle of any range that is left free, and against the pure element for any added atoms. That with no reservoir has each cell at the potentials that favour it least, of those that the two crystals allow. A relaxation has settled once its forces are under 0.12 eV/Å and the next step promises under 0.03 eV, or once they are under 0.35 eV/Å and two steps have gained under 0.03 eV.", "check_against_measurements": {"summary": "This method failed its comparison with measurements on such contacts. Against 47 published barriers of cleanly laid contacts on III–V crystals, nearly all pure metals and two on an antimony-covered face, it was 0.30 eV off (root mean square), and 0.19 eV too low on average. The difference between two contacts on one crystal was 0.22 eV off, which is worse than the 0.17 eV of predicting none, though the difference between two semiconductors under one metal did beat that. These compounds, the ordered alloys and interface energies are unchecked. So these values are this method's, and aren't known to be a real contact's.", "properties": {}}, "notes": ["every interface is clean and at 0 K; the search lets the outer 3 to 4 Å of each crystal mix, which for a reactive metal can take up most or all of the contact, as that may be only 11 Å thick", "the search is short and can miss the lowest arrangement, and the barriers have no image lowering or band bending", "the k-mesh is shifted to leave out the zone's centre, so states at a band's very edge aren't sampled; a negative barrier means that the Fermi level lies in the band, and its size is rough", "VASP supplied the band edges' small steps from the k-mesh to the true extrema, and the spin–orbit shift"], "caution": "Some of these results are doubtful; see the notes after them.", "electron_barrier_eV": 0.65, "hole_barrier_eV": -0.11, "hse06_band_gap_eV": 0.54, "interface_energy_J_per_m2": 0.1, "interface_energy_with_no_reservoir_J_per_m2": 0.2, "values_are": "means over the cells", "cells_without_a_result": 0, "barrier_standard_error_eV": 0.1, "barrier_standard_error_is": "from the 0.14 eV by which such a contact's cells usually scatter", "chemical_potentials_against_the_elements_eV": {"Ga": -0.23, "Sb": -0.23, "Ta": -1.79, "S": -0.89}, "cells": [{"contact_face": "(0001)", "contact_strains_percent": [2.2, -4.6], "area_angstrom2": 112.8, "formula": "Ga54S96Sb48Ta48", "electron_barrier_eV": 0.62, "hole_barrier_eV": -0.08, "interface_energy_J_per_m2": 0.11, "rough_electron_barriers_at_the_semiconductors_upper_and_lower_faces_from_the_field_in_its_middle_eV": [0.76, 0.48], "k_mesh": [4, 2, 1], "largest_force_eV_per_angstrom": 0.099, "relaxation_settled": true, "thickest_mixed_layer_angstrom": 0.0, "contact_atoms": 144, "contact_atoms_over_3.6_angstrom_from_the_semiconductors": 123, "structure_from_the_learned_potential": {"lattice_angstrom": [[4.336, 8.672, 0.0], [-8.672, 8.672, 0.0], [-2.995, 6.15, 50.865]], "species": ["S", "S", "S", "S", "S", "S", "S", "S", "S", "S", "S", "S", "Ta", "Ta", "Ta", "Ta", "Ta", "Ta", "Ta", "Ta", "Ta", "Ta", "Ta", "Ta", "S", "S", "S", "S", "S", "S", "S", "S", "S", "S", "S", "S", "Ga", "Ga", "Ga", "Ga", "Ga", "Ga", "Sb", "Sb", "Sb", "Sb", "Sb", "Sb", "Ga", "Ga", "Ga", "Ga", "Ga", "Ga", "Sb", "Sb", "Sb", "Sb", "Sb", "Sb", "Ga", "Ga", "Ga", "Ga", "Ga", "Ga", "Sb", "Sb", "Sb", "Sb", "Sb", "Sb", "Ga", "Ga", "Ga", "Ga", "Ga", "Ga", "Sb", "Sb", "Sb", "Sb", "Sb", "Sb", "Ga", "Ga", "Ga", "Ga", "Ga", "Ga", "Sb", "Sb", "Sb", "Sb", "Sb", "Sb", "Ga", "Ga", "Ga", "Ga", "Ga", "Ga", "Sb", "Sb", "Sb", "Sb", "Sb", "Sb", "Ga", "Ga", "Ga", "Ga", "Ga", "Ga", "Sb", "Sb", "Sb", "Sb", "Sb", "Sb", "Ga", "Ga", "Ga", "Ga", "Ga", "Ga", "Sb", "Sb", "Sb", "Sb", "Sb", "Sb", "Ga", "Ga", "Ga", "Ga", "Ga", "Ga", "S", "S", "S", "S", "S", "S", "S", "S", "S", "S", "S", "S", "Ta", "Ta", "Ta", "Ta", "Ta", "Ta", "Ta", "Ta", "Ta", "Ta", "Ta", "Ta", "S", "S", "S", "S", "S", "S", "S", "S", "S", "S", "S", "S", "S", "S", "S", "S", "S", "S", "S", "S", "S", "S", "S", "S", "Ta", "Ta", "Ta", "Ta", "Ta", "Ta", "Ta", "Ta", "Ta", "Ta", "Ta", "Ta", "S", "S", "S", "S", "S", "S", "S", "S", "S", "S", "S", "S", "S", "S", "S", "S", "S", "S", "S", "S", "S", "S", "S", "S", "Ta", "Ta", "Ta", "Ta", "Ta", "Ta", "Ta", "Ta", "Ta", "Ta", "Ta", "Ta", "S", "S", "S", "S", "S", "S", "S", "S", "S", "S", "S", "S"], "cartesian_positions_angstrom": [[-6.488, 8.727, -16.682], [3.262, 8.731, -16.668], [0.012, 8.707, -16.664], [-3.242, 8.72, -16.666], [0.374, 2.973, -16.6], [-5.022, 11.65, -16.595], [-1.8, 11.606, -16.591], [-2.85, 2.948, -16.585], [-4.681, 5.792, -16.57], [-3.604, 14.467, -16.566], [-1.436, 5.789, -16.548], [1.832, 5.803, -16.551], [-6.626, 10.643, -15.132], [-3.752, 16.435, -15.114], [-4.828, 7.751, -15.106], [-0.12, 10.595, -15.098], [-1.591, 7.763, -15.094], [1.68, 7.77, -15.091], [-1.175, 1.922, -15.059], [-3.388, 10.585, -15.06], [-1.936, 13.51, -15.016], [-3.047, 4.836, -14.983], [0.246, 4.848, -14.98], [-5.186, 13.527, -14.969], [-6.49, 8.737, -13.594], [3.291, 8.702, -13.527], [-3.256, 8.692, -13.527], [0.009, 8.715, -13.522], [1.487, 11.524, -13.495], [-1.773, 11.522, -13.485], [-1.461, 5.882, -13.476], [1.817, 5.913, -13.444], [-3.558, 14.58, -13.44], [-5.043, 11.568, -13.434], [0.413, 2.892, -13.425], [-4.754, 5.899, -13.4], [-6.594, 10.943, -11.711], [-2.051, 14.984, -11.604], [-1.266, 10.928, -11.227], [1.2, 10.973, -11.212], [-1.192, 6.415, -11.196], [1.281, 6.444, -11.19], [-6.503, 8.664, -10.193], [-2.113, 8.67, -10.087], [2.124, 8.708, -10.085], [2.126, 4.29, -9.928], [-2.156, 4.347, -9.856], [-2.145, 13.001, -9.864], [-4.336, 8.696, -8.566], [-8.67, 8.658, -8.563], [0.006, 8.679, -8.445], [-4.371, 13.008, -8.414], [0.003, 4.233, -8.345], [-4.315, 4.438, -8.336], [0.003, 2.072, -6.882], [0.002, 6.491, -6.905], [0.001, 10.856, -6.898], [-4.337, 6.607, -6.885], [-4.334, 10.818, -6.928], [-4.34, 15.201, -6.932], [-2.168, 15.176, -5.366], [-6.504, 10.84, -5.366], [2.168, 6.504, -5.366], [2.168, 10.84, -5.366], [-2.168, 6.504, -5.366], [-2.168, 10.84, -5.366], [-6.504, 8.672, -3.833], [-6.504, 13.008, -3.833], [2.168, 8.672, -3.833], [-2.168, 4.336, -3.833], [-2.168, 8.672, -3.833], [-2.168, 13.008, -3.833], [0.0, 13.008, -2.3], [-4.336, 8.672, -2.3], [-4.336, 13.008, -2.3], [4.336, 8.672, -2.3], [0.0, 4.336, -2.3], [0.0, 8.672, -2.3], [-4.336, 6.504, -0.766], [-4.336, 10.84, -0.766], [-4.336, 15.176, -0.766], [0.0, 2.168, -0.766], [0.0, 6.504, -0.766], [0.0, 10.84, -0.766], [2.168, 10.84, 0.766], [-2.168, 6.504, 0.766], [-2.168, 10.84, 0.766], [-2.168, 15.176, 0.766], [-6.504, 10.84, 0.766], [2.168, 6.504, 0.766], [-2.168, 4.336, 2.3], [-2.168, 8.672, 2.3], [-2.168, 13.008, 2.3], [-6.504, 8.672, 2.3], [-6.504, 13.008, 2.3], [2.168, 8.672, 2.3], [4.336, 8.672, 3.833], [0.0, 4.336, 3.833], [0.0, 8.672, 3.833], [0.0, 13.008, 3.833], [-4.336, 8.672, 3.833], [-4.336, 13.008, 3.833], [0.0, 2.168, 5.366], [0.0, 6.504, 5.366], [0.0, 10.84, 5.366], [-4.336, 6.504, 5.366], [-4.336, 10.84, 5.366], [-4.336, 15.176, 5.366], [-2.165, 15.17, 6.916], [-6.508, 10.842, 6.916], [2.168, 6.475, 6.904], [2.17, 10.819, 6.9], [-2.171, 6.517, 6.901], [-2.17, 10.865, 6.902], [-2.184, 8.699, 8.4], [2.181, 8.639, 8.404], [-6.508, 8.669, 8.425], [-2.169, 4.33, 8.427], [-2.19, 13.012, 8.493], [-6.487, 13.0, 8.494], [-0.004, 8.67, 9.895], [-4.339, 8.759, 9.954], [-4.337, 17.257, 9.96], [-4.318, 4.342, 9.997], [-0.024, 4.308, 10.002], [-4.338, 13.01, 10.111], [-4.322, 6.572, 11.466], [-0.07, 6.523, 11.474], [-0.016, 2.085, 11.487], [0.063, 10.808, 11.486], [-4.325, 10.834, 11.651], [-4.352, 15.183, 11.659], [-2.204, 7.444, 12.756], [2.195, 9.876, 12.771], [-2.041, 9.919, 12.816], [2.014, 7.41, 12.825], [-6.409, 7.426, 12.829], [-6.585, 9.902, 12.836], [-3.811, 4.309, 15.075], [-0.979, 10.105, 15.076], [-0.51, 4.316, 15.077], [1.008, 7.185, 15.085], [-2.342, 7.156, 15.086], [2.345, 10.131, 15.12], [-5.68, 7.17, 15.123], [-2.734, 12.962, 15.127], [-5.924, 12.976, 15.128], [-7.341, 10.111, 15.133], [-4.158, 10.085, 15.147], [-4.514, 15.897, 15.177], [-0.747, 8.184, 16.615], [0.654, 11.1, 16.64], [-2.193, 5.233, 16.644], [-4.023, 8.173, 16.65], [-0.383, 2.448, 16.659], [1.075, 5.259, 16.669], [-1.127, 13.909, 16.675], [2.513, 8.201, 16.716], [-2.583, 11.072, 16.717], [-4.364, 13.955, 16.717], [-7.274, 8.19, 16.732], [-5.785, 11.089, 16.73], [-2.335, 7.186, 18.16], [0.891, 7.202, 18.198], [-0.895, 10.072, 18.201], [2.338, 10.144, 18.203], [-5.588, 7.18, 18.217], [-3.782, 4.302, 18.228], [-0.533, 4.325, 18.232], [-7.416, 10.126, 18.241], [-4.146, 10.059, 18.265], [-2.701, 12.977, 18.272], [-5.958, 13.0, 18.274], [-4.522, 15.884, 18.286], [1.025, 3.287, 21.489], [-5.841, 9.069, 21.488], [-4.033, 6.178, 21.487], [-2.227, 3.286, 21.487], [3.915, 9.07, 21.488], [-2.949, 14.851, 21.489], [-1.142, 11.958, 21.488], [0.664, 9.068, 21.486], [2.47, 6.178, 21.489], [-4.395, 11.959, 21.489], [-2.588, 9.068, 21.487], [-0.781, 6.178, 21.487], [-0.564, 2.31, 23.054], [-7.43, 8.092, 23.054], [-1.286, 13.873, 23.053], [0.52, 10.982, 23.053], [2.326, 8.092, 23.054], [-4.539, 13.873, 23.054], [-2.732, 10.982, 23.054], [-0.925, 8.091, 23.053], [0.881, 5.201, 23.054], [-5.984, 10.982, 23.055], [-4.178, 8.092, 23.053], [-2.371, 5.2, 23.052], [1.026, 3.286, 24.619], [-5.839, 9.067, 24.618], [-4.032, 6.176, 24.617], [-2.226, 3.286, 24.618], [3.917, 9.067, 24.618], [-2.948, 14.849, 24.618], [-1.141, 11.958, 24.618], [0.665, 9.067, 24.618], [2.472, 6.177, 24.618], [-4.393, 11.958, 24.618], [-2.587, 9.067, 24.618], [-0.781, 6.176, 24.617], [-7.428, 10.099, 27.877], [-5.622, 7.207, 27.876], [-3.815, 4.318, 27.878], [2.328, 10.099, 27.876], [-4.538, 15.879, 27.876], [-2.731, 12.99, 27.878], [-0.924, 10.099, 27.876], [0.882, 7.207, 27.876], [-5.983, 12.99, 27.878], [-4.176, 10.099, 27.876], [-2.37, 7.207, 27.876], [-0.563, 4.318, 27.878], [-0.417, 2.402, 29.44], [-7.283, 8.184, 29.439], [-1.141, 13.966, 29.441], [0.667, 11.075, 29.44], [2.473, 8.185, 29.439], [-4.392, 13.966, 29.442], [-2.586, 11.075, 29.44], [-0.779, 8.185, 29.439], [1.028, 5.294, 29.441], [-5.838, 11.075, 29.441], [-4.031, 8.185, 29.439], [-2.224, 5.294, 29.441], [-7.425, 10.102, 31.007], [-5.619, 7.213, 31.005], [-3.812, 4.32, 31.007], [2.332, 10.102, 31.006], [-4.535, 15.885, 31.005], [-2.728, 12.992, 31.007], [-0.921, 10.102, 31.006], [0.885, 7.213, 31.004], [-5.98, 12.992, 31.007], [-4.173, 10.103, 31.006], [-2.366, 7.213, 31.005], [-0.56, 4.32, 31.007]]}, "structure_relaxed_in_r2scan": {"lattice_angstrom": [[4.336, 8.672, 0.0], [-8.672, 8.672, 0.0], [-2.972, 6.144, 50.767]], "species": ["S", "S", "S", "S", "S", "S", "S", "S", "S", "S", "S", "S", "Ta", "Ta", "Ta", "Ta", "Ta", "Ta", "Ta", "Ta", "Ta", "Ta", "Ta", "Ta", "S", "S", "S", "S", "S", "S", "S", "S", "S", "S", "S", "S", "Ga", "Ga", "Ga", "Ga", "Ga", "Ga", "Sb", "Sb", "Sb", "Sb", "Sb", "Sb", "Ga", "Ga", "Ga", "Ga", "Ga", "Ga", "Sb", "Sb", "Sb", "Sb", "Sb", "Sb", "Ga", "Ga", "Ga", "Ga", "Ga", "Ga", "Sb", "Sb", "Sb", "Sb", "Sb", "Sb", "Ga", "Ga", "Ga", "Ga", "Ga", "Ga", "Sb", "Sb", "Sb", "Sb", "Sb", "Sb", "Ga", "Ga", "Ga", "Ga", "Ga", "Ga", "Sb", "Sb", "Sb", "Sb", "Sb", "Sb", "Ga", "Ga", "Ga", "Ga", "Ga", "Ga", "Sb", "Sb", "Sb", "Sb", "Sb", "Sb", "Ga", "Ga", "Ga", "Ga", "Ga", "Ga", "Sb", "Sb", "Sb", "Sb", "Sb", "Sb", "Ga", "Ga", "Ga", "Ga", "Ga", "Ga", "Sb", "Sb", "Sb", "Sb", "Sb", "Sb", "Ga", "Ga", "Ga", "Ga", "Ga", "Ga", "S", "S", "S", "S", "S", "S", "S", "S", "S", "S", "S", "S", "Ta", "Ta", "Ta", "Ta", "Ta", "Ta", "Ta", "Ta", "Ta", "Ta", "Ta", "Ta", "S", "S", "S", "S", "S", "S", "S", "S", "S", "S", "S", "S", "S", "S", "S", "S", "S", "S", "S", "S", "S", "S", "S", "S", "Ta", "Ta", "Ta", "Ta", "Ta", "Ta", "Ta", "Ta", "Ta", "Ta", "Ta", "Ta", "S", "S", "S", "S", "S", "S", "S", "S", "S", "S", "S", "S", "S", "S", "S", "S", "S", "S", "S", "S", "S", "S", "S", "S", "Ta", "Ta", "Ta", "Ta", "Ta", "Ta", "Ta", "Ta", "Ta", "Ta", "Ta", "Ta", "S", "S", "S", "S", "S", "S", "S", "S", "S", "S", "S", "S"], "cartesian_positions_angstrom": [[-6.486, 8.738, -16.636], [3.263, 8.74, -16.646], [0.016, 8.702, -16.623], [-3.25, 8.727, -16.646], [0.394, 2.95, -16.555], [-5.041, 11.619, -16.526], [-1.802, 11.595, -16.565], [-2.845, 2.939, -16.546], [-4.687, 5.774, -16.546], [-3.602, 14.453, -16.52], [-1.422, 5.791, -16.502], [1.831, 5.801, -16.508], [-6.64, 10.642, -15.028], [-3.77, 16.456, -15.102], [-4.812, 7.746, -15.097], [-0.133, 10.61, -15.068], [-1.615, 7.788, -15.069], [1.698, 7.782, -15.064], [-1.16, 1.928, -15.02], [-3.37, 10.588, -15.024], [-1.929, 13.471, -14.982], [-3.056, 4.823, -14.974], [0.257, 4.792, -14.951], [-5.19, 13.5, -14.941], [-6.483, 8.682, -13.564], [3.291, 8.698, -13.478], [-3.269, 8.688, -13.481], [0.011, 8.705, -13.494], [1.483, 11.528, -13.464], [-1.77, 11.521, -13.432], [-1.46, 5.872, -13.467], [1.811, 5.905, -13.424], [-3.568, 14.565, -13.422], [-4.998, 11.576, -13.37], [0.361, 2.908, -13.333], [-4.742, 5.879, -13.376], [-6.589, 10.972, -11.688], [-2.052, 15.0, -11.596], [-1.263, 10.893, -11.175], [1.192, 10.949, -11.179], [-1.196, 6.404, -11.175], [1.264, 6.451, -11.164], [-6.502, 8.674, -10.199], [-2.126, 8.646, -10.076], [2.129, 8.704, -10.077], [2.134, 4.306, -9.918], [-2.164, 4.336, -9.861], [-2.145, 13.004, -9.882], [-4.331, 8.704, -8.56], [-8.675, 8.654, -8.561], [0.002, 8.676, -8.432], [-4.356, 13.012, -8.414], [-0.004, 4.221, -8.342], [-4.32, 4.452, -8.334], [0.007, 2.066, -6.879], [0.004, 6.482, -6.903], [-0.001, 10.863, -6.899], [-4.345, 6.614, -6.881], [-4.334, 10.825, -6.931], [-4.338, 15.2, -6.934], [-2.168, 15.176, -5.366], [-6.504, 10.84, -5.366], [2.168, 6.504, -5.366], [2.168, 10.84, -5.366], [-2.168, 6.504, -5.366], [-2.168, 10.84, -5.366], [-6.504, 8.672, -3.833], [-6.504, 13.008, -3.833], [2.168, 8.672, -3.833], [-2.168, 4.336, -3.833], [-2.168, 8.672, -3.833], [-2.168, 13.008, -3.833], [0.0, 13.008, -2.3], [-4.336, 8.672, -2.3], [-4.336, 13.008, -2.3], [4.336, 8.672, -2.3], [0.0, 4.336, -2.3], [0.0, 8.672, -2.3], [-4.336, 6.504, -0.766], [-4.336, 10.84, -0.766], [-4.336, 15.176, -0.766], [0.0, 2.168, -0.766], [0.0, 6.504, -0.766], [0.0, 10.84, -0.766], [2.168, 10.84, 0.766], [-2.168, 6.504, 0.766], [-2.168, 10.84, 0.766], [-2.168, 15.176, 0.766], [-6.504, 10.84, 0.766], [2.168, 6.504, 0.766], [-2.168, 4.336, 2.3], [-2.168, 8.672, 2.3], [-2.168, 13.008, 2.3], [-6.504, 8.672, 2.3], [-6.504, 13.008, 2.3], [2.168, 8.672, 2.3], [4.336, 8.672, 3.833], [0.0, 4.336, 3.833], [0.0, 8.672, 3.833], [0.0, 13.008, 3.833], [-4.336, 8.672, 3.833], [-4.336, 13.008, 3.833], [0.0, 2.168, 5.366], [0.0, 6.504, 5.366], [0.0, 10.84, 5.366], [-4.336, 6.504, 5.366], [-4.336, 10.84, 5.366], [-4.336, 15.176, 5.366], [-2.164, 15.169, 6.916], [-6.508, 10.841, 6.915], [2.169, 6.47, 6.9], [2.17, 10.824, 6.9], [-2.17, 6.513, 6.901], [-2.168, 10.864, 6.9], [-2.184, 8.697, 8.401], [2.187, 8.637, 8.398], [-6.503, 8.669, 8.429], [-2.169, 4.33, 8.429], [-2.181, 13.009, 8.485], [-6.489, 12.996, 8.487], [0.004, 8.663, 9.888], [-4.334, 8.743, 9.963], [-4.337, 17.259, 9.962], [-4.317, 4.351, 9.99], [-0.019, 4.313, 9.988], [-4.334, 13.005, 10.083], [-4.322, 6.552, 11.494], [-0.06, 6.507, 11.482], [-0.013, 2.108, 11.488], [0.076, 10.821, 11.479], [-4.328, 10.848, 11.66], [-4.344, 15.157, 11.657], [-2.19, 7.452, 12.739], [2.202, 9.876, 12.745], [-2.038, 9.915, 12.744], [2.044, 7.416, 12.772], [-6.426, 7.433, 12.805], [-6.582, 9.899, 12.802], [-3.808, 4.324, 15.064], [-0.974, 10.111, 15.068], [-0.514, 4.33, 15.064], [0.991, 7.192, 15.086], [-2.345, 7.157, 15.095], [2.338, 10.136, 15.109], [-5.661, 7.173, 15.138], [-2.733, 12.991, 15.112], [-5.933, 13.003, 15.112], [-7.363, 10.123, 15.126], [-4.171, 10.095, 15.143], [-4.51, 15.9, 15.176], [-0.738, 8.194, 16.626], [0.648, 11.11, 16.642], [-2.188, 5.22, 16.651], [-4.017, 8.192, 16.668], [-0.399, 2.462, 16.663], [1.066, 5.26, 16.673], [-1.115, 13.89, 16.683], [2.509, 8.216, 16.716], [-2.588, 11.096, 16.702], [-4.363, 13.947, 16.717], [-7.282, 8.206, 16.738], [-5.799, 11.12, 16.719], [-2.334, 7.185, 18.156], [0.89, 7.211, 18.196], [-0.909, 10.075, 18.19], [2.328, 10.148, 18.194], [-5.593, 7.184, 18.209], [-3.786, 4.306, 18.235], [-0.535, 4.331, 18.239], [-7.423, 10.14, 18.228], [-4.158, 10.071, 18.254], [-2.712, 12.988, 18.271], [-5.967, 13.016, 18.274], [-4.527, 15.89, 18.278], [1.022, 3.291, 21.487], [-5.845, 9.072, 21.484], [-4.037, 6.181, 21.483], [-2.23, 3.29, 21.485], [3.912, 9.074, 21.486], [-2.953, 14.854, 21.486], [-1.146, 11.962, 21.484], [0.661, 9.072, 21.484], [2.466, 6.182, 21.487], [-4.399, 11.963, 21.486], [-2.591, 9.071, 21.483], [-0.785, 6.182, 21.484], [-0.575, 2.314, 23.049], [-7.441, 8.094, 23.047], [-1.297, 13.875, 23.045], [0.51, 10.984, 23.046], [2.316, 8.095, 23.047], [-4.55, 13.876, 23.047], [-2.742, 10.984, 23.045], [-0.936, 8.094, 23.046], [0.87, 5.204, 23.048], [-5.994, 10.984, 23.047], [-4.188, 8.094, 23.044], [-2.381, 5.203, 23.045], [1.023, 3.29, 24.608], [-5.843, 9.07, 24.606], [-4.037, 6.181, 24.604], [-2.231, 3.291, 24.607], [3.912, 9.071, 24.608], [-2.952, 14.852, 24.606], [-1.146, 11.962, 24.605], [0.66, 9.072, 24.606], [2.467, 6.181, 24.607], [-4.397, 11.962, 24.606], [-2.592, 9.071, 24.605], [-0.786, 6.181, 24.606], [-7.429, 10.099, 27.865], [-5.623, 7.206, 27.863], [-3.815, 4.316, 27.867], [2.327, 10.099, 27.864], [-4.539, 15.878, 27.864], [-2.732, 12.988, 27.866], [-0.925, 10.099, 27.865], [0.881, 7.206, 27.864], [-5.984, 12.988, 27.868], [-4.177, 10.099, 27.864], [-2.371, 7.206, 27.864], [-0.564, 4.316, 27.867], [-0.413, 2.402, 29.426], [-7.279, 8.186, 29.422], [-1.135, 13.966, 29.425], [0.672, 11.075, 29.426], [2.478, 8.187, 29.422], [-4.387, 13.965, 29.426], [-2.581, 11.075, 29.426], [-0.774, 8.186, 29.423], [1.032, 5.293, 29.427], [-5.832, 11.075, 29.426], [-4.027, 8.186, 29.422], [-2.219, 5.294, 29.426], [-7.428, 10.096, 30.987], [-5.623, 7.208, 30.983], [-3.816, 4.315, 30.987], [2.327, 10.097, 30.987], [-4.539, 15.88, 30.983], [-2.731, 12.986, 30.987], [-0.924, 10.097, 30.988], [0.882, 7.209, 30.983], [-5.983, 12.986, 30.988], [-4.176, 10.097, 30.987], [-2.371, 7.208, 30.983], [-0.564, 4.314, 30.987]]}}, {"contact_face": "(0001)", "contact_strains_percent": [6.1, 2.1], "area_angstrom2": 94.0, "formula": "Ga45S72Sb40Ta36", "electron_barrier_eV": 0.69, "hole_barrier_eV": -0.15, "interface_energy_J_per_m2": 0.09, "k_mesh": [4, 2, 1], "largest_force_eV_per_angstrom": 0.118, "relaxation_settled": true, "thickest_mixed_layer_angstrom": 0.0, "contact_atoms": 108, "contact_atoms_over_3.6_angstrom_from_the_semiconductors": 90, "structure_from_the_learned_potential": {"lattice_angstrom": [[4.336, 4.336, 0.0], [-13.008, 8.672, 0.0], [2.773, -4.396, 50.183]], "species": ["S", "S", "S", "S", "S", "S", "S", "S", "S", "Ta", "Ta", "Ta", "Ta", "Ta", "Ta", "Ta", "Ta", "Ta", "S", "S", "S", "S", "S", "S", "S", "S", "S", "Ga", "Ga", "Ga", "Ga", "Ga", "Sb", "Sb", "Sb", "Sb", "Sb", "Ga", "Ga", "Ga", "Ga", "Ga", "Sb", "Sb", "Sb", "Sb", "Sb", "Ga", "Ga", "Ga", "Ga", "Ga", "Sb", "Sb", "Sb", "Sb", "Sb", "Ga", "Ga", "Ga", "Ga", "Ga", "Sb", "Sb", "Sb", "Sb", "Sb", "Ga", "Ga", "Ga", "Ga", "Ga", "Sb", "Sb", "Sb", "Sb", "Sb", "Ga", "Ga", "Ga", "Ga", "Ga", "Sb", "Sb", "Sb", "Sb", "Sb", "Ga", "Ga", "Ga", "Ga", "Ga", "Sb", "Sb", "Sb", "Sb", "Sb", "Ga", "Ga", "Ga", "Ga", "Ga", "Sb", "Sb", "Sb", "Sb", "Sb", "Ga", "Ga", "Ga", "Ga", "Ga", "S", "S", "S", "S", "S", "S", "S", "S", "S", "Ta", "Ta", "Ta", "Ta", "Ta", "Ta", "Ta", "Ta", "Ta", "S", "S", "S", "S", "S", "S", "S", "S", "S", "S", "S", "S", "S", "S", "S", "S", "S", "S", "Ta", "Ta", "Ta", "Ta", "Ta", "Ta", "Ta", "Ta", "Ta", "S", "S", "S", "S", "S", "S", "S", "S", "S", "S", "S", "S", "S", "S", "S", "S", "S", "S", "Ta", "Ta", "Ta", "Ta", "Ta", "Ta", "Ta", "Ta", "Ta", "S", "S", "S", "S", "S", "S", "S", "S", "S"], "cartesian_positions_angstrom": [[-0.498, 4.868, -16.593], [-3.876, 3.902, -16.578], [-8.682, 8.737, -16.566], [-5.276, 9.714, -16.508], [-7.725, 12.118, -16.499], [-1.456, 1.474, -16.497], [-2.894, 7.298, -16.497], [-6.242, 6.345, -16.483], [1.953, 2.47, -16.484], [-2.417, 5.297, -15.077], [-7.247, 10.154, -15.078], [-0.026, 2.972, -15.072], [0.902, 6.319, -15.061], [-5.747, 4.382, -15.025], [-8.196, 6.864, -15.025], [-10.575, 9.176, -15.017], [-4.821, 7.79, -15.009], [3.37, 3.895, -14.974], [-1.479, 1.571, -13.54], [-0.493, 4.863, -13.54], [-2.865, 7.222, -13.538], [-3.854, 3.901, -13.522], [1.892, 2.436, -13.513], [-6.239, 6.346, -13.51], [-8.648, 8.761, -13.495], [-5.293, 9.81, -13.488], [-7.668, 12.037, -13.474], [-6.51, 10.814, -11.632], [-3.156, 6.6, -11.263], [-1.18, 2.071, -11.247], [-5.661, 6.449, -11.228], [1.321, 2.218, -11.224], [-2.159, 4.343, -10.136], [-10.797, 8.665, -10.035], [-6.544, 8.668, -10.019], [2.183, 4.338, -9.903], [-2.188, 8.67, -9.904], [-4.274, 4.249, -8.477], [-0.056, 4.427, -8.468], [-8.62, 12.932, -8.429], [-4.38, 8.752, -8.419], [-8.683, 8.672, -8.439], [0.001, 2.179, -6.948], [-8.68, 6.539, -6.872], [-8.663, 10.81, -6.875], [0.0, 6.508, -6.861], [-4.336, 6.494, -6.947], [-6.504, 10.84, -5.366], [-2.168, 6.504, -5.366], [-6.504, 6.504, -5.366], [2.168, 2.168, -5.366], [-2.168, 2.168, -5.366], [-10.84, 8.672, -3.833], [-2.168, 8.672, -3.833], [-6.504, 8.672, -3.833], [2.168, 4.336, -3.833], [-2.168, 4.336, -3.833], [-4.336, 8.672, -2.3], [0.0, 4.336, -2.3], [-4.336, 4.336, -2.3], [-8.672, 8.672, -2.3], [4.336, 4.336, -2.3], [-8.672, 6.504, -0.766], [0.0, 6.504, -0.766], [-4.336, 6.504, -0.766], [-8.672, 10.84, -0.766], [0.0, 2.168, -0.766], [-2.168, 6.504, 0.766], [2.168, 2.168, 0.766], [-2.168, 2.168, 0.766], [-6.504, 6.504, 0.766], [-6.504, 10.84, 0.766], [-2.168, 8.672, 2.3], [2.168, 4.336, 2.3], [-2.168, 4.336, 2.3], [-6.504, 8.672, 2.3], [-10.84, 8.672, 2.3], [0.0, 4.336, 3.833], [-8.672, 8.672, 3.833], [4.336, 4.336, 3.833], [-4.336, 4.336, 3.833], [-4.336, 8.672, 3.833], [0.0, 6.504, 5.366], [-8.672, 10.84, 5.366], [0.0, 2.168, 5.366], [-4.336, 6.504, 5.366], [-8.672, 6.504, 5.366], [2.164, 2.204, 6.914], [-6.501, 6.461, 6.913], [-6.504, 10.839, 6.874], [-2.163, 2.124, 6.909], [-2.175, 6.542, 6.909], [-2.174, 4.332, 8.373], [-6.538, 8.672, 8.387], [-10.812, 8.666, 8.391], [-6.495, 4.334, 8.519], [2.156, 4.332, 8.519], [-4.437, 8.717, 9.962], [-8.578, 12.954, 9.969], [-8.673, 8.681, 9.958], [-0.115, 4.392, 10.011], [-4.229, 4.271, 10.02], [0.002, 2.151, 11.437], [-4.333, 6.524, 11.439], [-8.667, 6.55, 11.548], [-8.65, 10.791, 11.56], [-0.002, 6.494, 11.677], [2.128, 3.009, 12.75], [-6.447, 5.657, 12.761], [2.272, 5.504, 12.778], [-2.267, 7.495, 12.795], [-6.471, 10.854, 13.167], [-7.696, 12.001, 15.009], [-5.473, 9.625, 15.024], [-8.758, 8.642, 15.031], [-6.343, 6.237, 15.046], [1.907, 2.441, 15.047], [-3.899, 3.85, 15.054], [-2.882, 7.199, 15.073], [-0.525, 4.824, 15.073], [-1.566, 1.476, 15.074], [0.447, 0.963, 16.509], [-3.448, 9.154, 16.548], [-9.172, 10.569, 16.552], [-4.377, 5.741, 16.561], [-6.864, 8.192, 16.564], [-1.981, 3.431, 16.595], [1.367, 4.359, 16.606], [-0.956, 6.748, 16.61], [-10.149, 7.242, 16.613], [1.868, 2.38, 18.02], [-6.342, 6.236, 18.023], [-2.958, 7.224, 18.034], [-1.473, 1.451, 18.033], [-7.779, 12.056, 18.036], [-5.375, 9.607, 18.045], [-8.736, 8.677, 18.105], [-3.9, 3.868, 18.115], [-0.53, 4.829, 18.128], [-2.514, 5.262, 21.256], [0.859, 6.225, 21.256], [-4.924, 7.668, 21.252], [-5.888, 4.296, 21.254], [-7.332, 10.079, 21.252], [-8.296, 6.705, 21.252], [3.266, 3.815, 21.252], [-10.706, 9.115, 21.252], [-0.106, 2.852, 21.254], [-4.448, 5.738, 22.766], [-1.075, 6.702, 22.767], [-6.857, 8.146, 22.764], [-3.485, 9.109, 22.765], [-9.266, 10.555, 22.764], [-10.229, 7.183, 22.764], [1.334, 4.292, 22.766], [0.37, 0.919, 22.765], [-2.038, 3.329, 22.767], [-2.514, 5.265, 24.278], [0.859, 6.228, 24.278], [-4.924, 7.674, 24.276], [-5.887, 4.302, 24.277], [-7.332, 10.082, 24.275], [-8.295, 6.71, 24.275], [3.268, 3.819, 24.276], [-10.704, 9.119, 24.275], [-0.104, 2.855, 24.277], [-3.922, 3.867, 27.44], [-0.55, 4.831, 27.44], [-6.331, 6.275, 27.44], [-2.958, 7.239, 27.441], [-8.74, 8.684, 27.438], [-5.367, 9.648, 27.44], [1.859, 2.421, 27.438], [-7.776, 12.056, 27.438], [-1.514, 1.458, 27.439], [-4.396, 5.801, 28.953], [-1.023, 6.765, 28.953], [-6.804, 8.211, 28.951], [-3.432, 9.174, 28.953], [-9.214, 10.618, 28.95], [-10.177, 7.247, 28.951], [1.386, 4.356, 28.951], [0.422, 0.983, 28.95], [-1.986, 3.393, 28.952], [-3.92, 3.868, 30.466], [-0.548, 4.831, 30.465], [-6.33, 6.277, 30.464], [-2.958, 7.24, 30.465], [-8.739, 8.685, 30.463], [-5.367, 9.65, 30.464], [1.859, 2.421, 30.461], [-7.776, 12.056, 30.461], [-1.512, 1.459, 30.463]]}, "structure_relaxed_in_r2scan": {"lattice_angstrom": [[4.336, 4.336, 0.0], [-13.008, 8.672, 0.0], [2.79, -4.407, 50.189]], "species": ["S", "S", "S", "S", "S", "S", "S", "S", "S", "Ta", "Ta", "Ta", "Ta", "Ta", "Ta", "Ta", "Ta", "Ta", "S", "S", "S", "S", "S", "S", "S", "S", "S", "Ga", "Ga", "Ga", "Ga", "Ga", "Sb", "Sb", "Sb", "Sb", "Sb", "Ga", "Ga", "Ga", "Ga", "Ga", "Sb", "Sb", "Sb", "Sb", "Sb", "Ga", "Ga", "Ga", "Ga", "Ga", "Sb", "Sb", "Sb", "Sb", "Sb", "Ga", "Ga", "Ga", "Ga", "Ga", "Sb", "Sb", "Sb", "Sb", "Sb", "Ga", "Ga", "Ga", "Ga", "Ga", "Sb", "Sb", "Sb", "Sb", "Sb", "Ga", "Ga", "Ga", "Ga", "Ga", "Sb", "Sb", "Sb", "Sb", "Sb", "Ga", "Ga", "Ga", "Ga", "Ga", "Sb", "Sb", "Sb", "Sb", "Sb", "Ga", "Ga", "Ga", "Ga", "Ga", "Sb", "Sb", "Sb", "Sb", "Sb", "Ga", "Ga", "Ga", "Ga", "Ga", "S", "S", "S", "S", "S", "S", "S", "S", "S", "Ta", "Ta", "Ta", "Ta", "Ta", "Ta", "Ta", "Ta", "Ta", "S", "S", "S", "S", "S", "S", "S", "S", "S", "S", "S", "S", "S", "S", "S", "S", "S", "S", "Ta", "Ta", "Ta", "Ta", "Ta", "Ta", "Ta", "Ta", "Ta", "S", "S", "S", "S", "S", "S", "S", "S", "S", "S", "S", "S", "S", "S", "S", "S", "S", "S", "Ta", "Ta", "Ta", "Ta", "Ta", "Ta", "Ta", "Ta", "Ta", "S", "S", "S", "S", "S", "S", "S", "S", "S"], "cartesian_positions_angstrom": [[-0.478, 4.874, -16.568], [-3.871, 3.921, -16.55], [-8.664, 8.752, -16.506], [-5.281, 9.739, -16.434], [-7.706, 12.094, -16.433], [-1.447, 1.471, -16.454], [-2.91, 7.285, -16.45], [-6.228, 6.344, -16.426], [1.95, 2.454, -16.433], [-2.386, 5.284, -15.054], [-7.239, 10.151, -14.988], [-0.037, 2.998, -15.052], [0.898, 6.336, -15.052], [-5.745, 4.352, -15.019], [-8.182, 6.886, -14.995], [-10.558, 9.169, -14.985], [-4.83, 7.817, -14.983], [3.371, 3.885, -14.976], [-1.494, 1.564, -13.531], [-0.48, 4.874, -13.511], [-2.867, 7.21, -13.52], [-3.853, 3.905, -13.504], [1.884, 2.437, -13.498], [-6.227, 6.328, -13.495], [-8.659, 8.749, -13.439], [-5.254, 9.819, -13.428], [-7.693, 12.078, -13.431], [-6.529, 10.828, -11.57], [-3.162, 6.585, -11.222], [-1.184, 2.088, -11.221], [-5.644, 6.432, -11.2], [1.301, 2.229, -11.198], [-2.169, 4.338, -10.114], [-10.798, 8.683, -10.016], [-6.553, 8.648, -10.02], [2.188, 4.347, -9.908], [-2.184, 8.654, -9.908], [-4.281, 4.248, -8.461], [-0.053, 4.43, -8.464], [-8.63, 12.929, -8.42], [-4.377, 8.761, -8.426], [-8.674, 8.672, -8.431], [0.004, 2.182, -6.955], [-8.682, 6.535, -6.874], [-8.664, 10.813, -6.873], [0.001, 6.506, -6.853], [-4.342, 6.498, -6.956], [-6.504, 10.84, -5.366], [-2.168, 6.504, -5.366], [-6.504, 6.504, -5.366], [2.168, 2.168, -5.366], [-2.168, 2.168, -5.366], [-10.84, 8.672, -3.833], [-2.168, 8.672, -3.833], [-6.504, 8.672, -3.833], [2.168, 4.336, -3.833], [-2.168, 4.336, -3.833], [-4.336, 8.672, -2.3], [0.0, 4.336, -2.3], [-4.336, 4.336, -2.3], [-8.672, 8.672, -2.3], [4.336, 4.336, -2.3], [-8.672, 6.504, -0.766], [0.0, 6.504, -0.766], [-4.336, 6.504, -0.766], [-8.672, 10.84, -0.766], [0.0, 2.168, -0.766], [-2.168, 6.504, 0.766], [2.168, 2.168, 0.766], [-2.168, 2.168, 0.766], [-6.504, 6.504, 0.766], [-6.504, 10.84, 0.766], [-2.168, 8.672, 2.3], [2.168, 4.336, 2.3], [-2.168, 4.336, 2.3], [-6.504, 8.672, 2.3], [-10.84, 8.672, 2.3], [0.0, 4.336, 3.833], [-8.672, 8.672, 3.833], [4.336, 4.336, 3.833], [-4.336, 4.336, 3.833], [-4.336, 8.672, 3.833], [0.0, 6.504, 5.366], [-8.672, 10.84, 5.366], [0.0, 2.168, 5.366], [-4.336, 6.504, 5.366], [-8.672, 6.504, 5.366], [2.164, 2.204, 6.917], [-6.5, 6.465, 6.916], [-6.504, 10.84, 6.87], [-2.159, 2.123, 6.91], [-2.178, 6.546, 6.911], [-2.169, 4.333, 8.362], [-6.534, 8.678, 8.389], [-10.812, 8.665, 8.39], [-6.496, 4.34, 8.526], [2.155, 4.331, 8.526], [-4.443, 8.713, 9.968], [-8.572, 12.961, 9.963], [-8.671, 8.671, 9.95], [-0.117, 4.388, 10.004], [-4.224, 4.276, 10.0], [-0.008, 2.146, 11.445], [-4.315, 6.517, 11.445], [-8.646, 6.556, 11.553], [-8.678, 10.788, 11.55], [0.001, 6.502, 11.653], [2.112, 3.031, 12.732], [-6.43, 5.643, 12.734], [2.252, 5.513, 12.756], [-2.246, 7.498, 12.758], [-6.486, 10.859, 13.105], [-7.742, 12.023, 14.963], [-5.476, 9.589, 14.964], [-8.746, 8.654, 14.974], [-6.323, 6.229, 15.029], [1.898, 2.451, 15.033], [-3.901, 3.846, 15.034], [-2.875, 7.202, 15.054], [-0.53, 4.811, 15.048], [-1.557, 1.494, 15.065], [0.457, 0.95, 16.51], [-3.464, 9.164, 16.52], [-9.175, 10.55, 16.519], [-4.353, 5.726, 16.553], [-6.88, 8.189, 16.531], [-2.0, 3.445, 16.585], [1.357, 4.377, 16.588], [-0.954, 6.718, 16.588], [-10.155, 7.24, 16.522], [1.879, 2.387, 17.967], [-6.341, 6.233, 17.962], [-2.952, 7.243, 17.982], [-1.465, 1.451, 17.99], [-7.758, 12.036, 17.968], [-5.396, 9.615, 17.968], [-8.749, 8.658, 18.041], [-3.918, 3.861, 18.086], [-0.531, 4.808, 18.1], [-2.507, 5.267, 21.237], [0.868, 6.23, 21.237], [-4.917, 7.673, 21.232], [-5.882, 4.301, 21.235], [-7.326, 10.084, 21.23], [-8.289, 6.709, 21.231], [3.273, 3.819, 21.233], [-10.7, 9.12, 21.232], [-0.098, 2.856, 21.236], [-4.448, 5.739, 22.746], [-1.073, 6.702, 22.747], [-6.858, 8.149, 22.741], [-3.486, 9.112, 22.744], [-9.265, 10.555, 22.742], [-10.229, 7.184, 22.742], [1.333, 4.296, 22.746], [0.369, 0.921, 22.746], [-2.037, 3.332, 22.748], [-2.509, 5.268, 24.254], [0.866, 6.231, 24.254], [-4.919, 7.676, 24.249], [-5.882, 4.303, 24.251], [-7.326, 10.085, 24.248], [-8.29, 6.712, 24.249], [3.274, 3.819, 24.25], [-10.698, 9.12, 24.249], [-0.098, 2.857, 24.253], [-3.922, 3.863, 27.472], [-0.549, 4.828, 27.472], [-6.33, 6.271, 27.47], [-2.958, 7.235, 27.472], [-8.738, 8.68, 27.468], [-5.365, 9.644, 27.47], [1.859, 2.418, 27.466], [-7.776, 12.052, 27.466], [-1.513, 1.455, 27.468], [-4.391, 5.799, 28.978], [-1.018, 6.765, 28.979], [-6.799, 8.207, 28.975], [-3.426, 9.171, 28.978], [-9.211, 10.616, 28.973], [-10.172, 7.245, 28.974], [1.391, 4.352, 28.974], [0.427, 0.98, 28.973], [-1.981, 3.391, 28.976], [-3.919, 3.864, 30.49], [-0.548, 4.829, 30.488], [-6.331, 6.275, 30.488], [-2.959, 7.236, 30.49], [-8.738, 8.682, 30.485], [-5.366, 9.647, 30.487], [1.858, 2.418, 30.483], [-7.777, 12.052, 30.483], [-1.512, 1.456, 30.485]]}}], "notes_on_the_results": {"notes": ["at hole barriers under −0.07 eV the Fermi level is inside r²SCAN's own valence band, whose holes may hold the barrier up", "the search could add or remove atoms at the chemical potentials given, as if from a reservoir, and the interface energy includes what that gained; had the two crystals been their only source, with pure elements left over, the same cells would give 0.20 J/m², or less if those elements reacted in turn", "the calculated gap is 0.2 to 0.4 eV narrower than the measured one"]}, "run_times": ["structure search with the learned potential PET-MAD, 2 runs (193 to 246 atoms): 756 to 761 s each on 16 vCPUs (AMD EPYC).", "r²SCAN relaxation in our DFT code, 2 runs (193 to 246 atoms): 503 to 1,124 s each on 60 vCPUs (AMD EPYC).", "r²SCAN single point in our DFT code (246 atoms): 782 s on 60 vCPUs (AMD EPYC).", "r²SCAN single point in our DFT code (193 atoms): 278 s on 60 vCPUs (Intel Xeon)."]}